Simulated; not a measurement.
{"formula": "LaCuO2", "space_group": "R-3m", "property": "point defect", "of": {"defect": "Zr on La's site"}, "method": {"name": "HSE06 supercell at one k-point, with the atoms held where r²SCAN left them after a search in PBEsol, and corrected for its size", "program": "VASP 6.6.1, with our DFT code for the band gap and the permittivities, and pydefect 0.10.1 for the correction", "known_error": "Twenty donors' levels were 0.13 eV from measured ones on average, but the eight deeper than 0.1 eV were 0.3 off and the worst 1.2."}, "notes": ["Charges from +1 to −1 were calculated, in a supercell of 48 atoms whose images lie 9.8 Å apart. There, at one mean-value k-point, away from Γ, VASP relaxed eight defect structures with PBEsol, and then, with r²SCAN, the best at each charge that the defect held. A relaxation stops, often at its first step in the second functional, once it is predicted to gain under 4 meV more in the first or 8 meV in the second, and that gain is counted. One that runs out of steps may have up to 50 meV left. The size correction (after Kumagai and Oba) uses a static permittivity of 8.3 to 14.2 by axis.", "The remaining notes are on the crystal's structure and ground state.", "r²SCAN binds monovalent Cu in oxides too weakly against divalent Cu and the metal, by about 0.1 eV for each Cu atom in our test against measurement. So it makes Cu₂O unstable against CuO and Cu, though the real one is stable.", "r²SCAN puts Cu's and Ag's filled d levels too high, so such a compound's gap is typically 0.8 to 1.5 eV too narrow, and can close."], "caution": "Some of these results are doubtful; see the notes after them.", "values": {"host_band_gap_eV": 3.87, "stable_charges": [1, -1], "transition_levels": [{"charges": "+1/-1", "above_valence_band_eV": 3.31, "below_conduction_band_eV": 0.56}]}, "structure": {"cell": {"a": 3.853, "c": 16.889}, "sites": [["La", "3a", 0, 0, 0], ["Cu", "3b", 0, 0, 0.5], ["O", "6c", 0, 0, 0.3937]], "relaxed_in": "r²SCAN", "starting_structure": "a measured one from the Crystallography Open Database"}, "ground_state": {"method": "r²SCAN", "program": "our DFT code", "energy_above_hull_meV_per_atom": 19, "magnetic_order": "none"}, "notes_on_the_results": {"notes": ["VASP then ran HSE06 on four of the defect's structures and on the perfect cell, with the atoms held. Those are the states that were stable in r²SCAN or might become so, and the hybrid hasn't tested any other charge. The valence-band top is the perfect cell's highest level, moved by r²SCAN's step from its k-point to the true top, and the gap of 3.9 eV is HSE06's by our DFT code.", "As the Fermi level rises through the gap, the defect's charge goes from +1 to −1. (+1/−1) lies 3.31 eV above the valence-band top and 0.56 eV below the conduction-band bottom. It takes more than one electron at once (negative U), and there the charge 0 lies 0.42 eV higher.", "Counting from the valence-band top, the study from r²SCAN's energies, in the same gap, has (+1/−1) at 3.17 eV.", "At a charge of +1, it has 6 O at 2.15 Å, where La had 6 O at 2.45 Å. At a charge of −1, it has 6 O at 2.13 to 2.32 Å, where La had 6 O at 2.45 Å, and lies 0.3 Å off the site, and 3 Cu atoms have moved 0.8 Å off their sites.", "Where Zr has a partly filled d or f shell, its levels are less sure, since its structures and spins are r²SCAN's, and a hybrid too can misplace such a shell. Much of the conduction-band bottom lies on La, whose 4f levels r²SCAN misplaces, so the defect's levels are less sure than usual.", "Places off the site weren't searched at a charge of +1, and so small an ion may lie lower at one. Only the nearest neighbours are listed, so longer bonds may be left out.", "HSE06 often makes so wide a gap too narrow, by a few tenths of an eV or, in the widest, by over 2 eV, so levels may lie further from one edge or both than is given, and one just inside the true gap may be missed."]}, "run_times": {"this_property": ["Our DFT code, r²SCAN single point (4 atoms, 196 k-points): 6 s on 4 vCPUs (AMD EPYC).", "Our DFT code, HSE06 single point with band energies (4 atoms, 196 k-points, bands at 1 k-point): 17 s on 16 vCPUs (AMD EPYC).", "Our DFT code, r²SCAN single point with band energies (4 atoms, 256 k-points, bands at 4 k-points): 6 s on 4 vCPUs (AMD EPYC).", "Our DFT code, r²SCAN DFPT Γ-point phonons, permittivity and Born charges with their ground state (4 atoms, 196 k-points, further k-points of its own for the field's response): 22 s on 4 vCPUs (AMD EPYC).", "pydefect, finite-size charge corrections, 15 runs: 2 to 3 s each on 4 vCPUs (AMD EPYC), summing to 35 s.", "Its runs, timed or not, include those on the perfect crystal, and the semilocal search for the defect's structures."]}}